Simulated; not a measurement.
{"formula": "AuInO2", "space_group": "R-3m", "property": "surface energy and band edges", "of": {"face": "(1 1 -2 0)", "termination": "AuInO2, with AuInO2 at 1.66 Å beneath it as cut"}, "method": {"name": "r²SCAN on a slab, with HSE06 for the band edges that are marked so", "program": "dft", "known_error": "In our tests on ten faces, ionisation energies were on average 0.4 eV off in HSE06 and 0.8 in r²SCAN, and up to 1.1 and 1.7 too low (MgO), and seven faces' affinities 0.3 and 0.4 eV off on average, and up to 0.9 and 1.2; the surface energy is untested."}, "notes": ["The cut breaks 11.3 In–O (2.18 Å) bonds per nm², for the two new faces together.", "The slab is bare and stoichiometric. A learned potential (PET-OMat) chose its cut and starting positions, from which r²SCAN relaxed it, with its middle held. A reconstruction may have been missed.", "The values leave out spin–orbit coupling.", "The remaining notes are on the crystal's structure and ground state.", "The gap of an oxide of Zn, Cd, In or tetravalent Sn in r²SCAN is often half the real one."], "values": {"surface_energy_J_per_m2": 1.04, "ionisation_energy_eV": 4.69, "electron_affinity_eV": 4.42, "ionisation_energy_hse06_eV": 5.02, "electron_affinity_hse06_eV": 3.98, "gap_at_face_eV": 0.27, "tensile_surface_stress_averaged_over_directions_N_per_m": 0.8, "outer_atoms_move_out_from_slab_middle_A": {"Au": -0.09, "In": -0.15, "O": -0.02}}, "structure": {"cell": {"a": 3.32, "c": 18.549}, "sites": [["Au", "3a", 0, 0, 0], ["In", "3b", 0, 0, 0.5], ["O", "6c", 0, 0, 0.1105]], "relaxed_in": "r²SCAN", "starting_structure": "a calculated one from the Open Quantum Materials Database", "slab": {"atoms": 44, "thickness_A": 18.3, "surface_cell": {"a": 5.75, "b": 6.47, "gamma": 72.8}}}, "ground_state": {"method": "r²SCAN", "program": "dft", "energy_above_hull_meV_per_atom": 26, "magnetic_order": "none"}, "run_times": {"this_property": ["The learned potential PET-OMat, first guess at the structure, which DFT may not use (4 atoms): 16 s on 4 vCPUs (AMD EPYC).", "The learned potential PET-OMat, screening and relaxations of candidate slabs, 3 runs (at most 128 atoms): from 30 s (1 face) to 2.9 min (12 faces) on 16 vCPUs (AMD EPYC), summing to 4.3 min.", "r²SCAN relaxation in a fixed cell, 6 runs (cell with vacuum): from 17 s (28 atoms, 16 k-points, 4 steps) to 92 s (80 atoms, 12 k-points, 6 steps) on 16 vCPUs (Intel Xeon), summing to 4.4 min.", "r²SCAN single point, 7 runs (cell with vacuum): from 11 s (56 atoms, 9 k-points) to 92 s (80 atoms, 20 k-points) on 16 vCPUs, summing to 4.1 min.", "r²SCAN single point, 5 runs: from 16 s (4 atoms, 525 k-points) to 32 s (28 atoms, 9 k-points, cell with vacuum) on 4 vCPUs (Intel Xeon), summing to 2.1 min.", "r²SCAN single point with band energies, 3 runs (cell with vacuum): from 25 s (44 atoms, 25 k-points, bands at 29 k-points) to 4.6 min (80 atoms, 20 k-points, bands at 20 k-points) on 16 vCPUs, summing to 5.7 min.", "r²SCAN single point with band energies, 2 runs (4 atoms, bands at 1 k-point): 6 s (432 k-points) and 7 s (256 k-points) on 4 vCPUs (Intel Xeon).", "HSE06 single point with band energies (4 atoms, 256 k-points, bands at 1 k-point): 7 s on 16 vCPUs (AMD EPYC).", "HSE06 single point, 3 runs (cell with vacuum): from 39 s (24 atoms, 15 k-points) to 4.0 min (56 atoms, 9 k-points) on 16 vCPUs (Intel Xeon), summing to 6.0 min.", "Together these used 6.7 vCPU-hours.", "These runs were for 3 cuts of its faces together."]}}